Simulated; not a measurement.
{"formula": "Cs6K3GaSb4", "space_group": "P6_3/mmc", "property": "refractive index and optical absorption", "method": {"name": "r²SCAN+rVV10 by independent particles, moved to HSE06's gap, without excitons, local fields, phonons or spin–orbit coupling", "program": "dft", "known_error": "In our tests on 54 crystals with direct gaps over 1.2 eV, it missed the refractive index measured below the gap by 3% on average, while Abbe numbers were about a quarter too high, and absorption near the edge was often only half the measured."}, "notes": ["If p, d or f levels of Sb form a band edge, spin–orbit coupling mixes them, which can brighten a weak or forbidden transition, though not one that parity forbids, and can shrink the spread between polarisations.", "The onsets share the error of HSE06's gap. In our tests on 150 semiconductors to which it gave 1 to 4 eV, HSE06 missed the measured gap by 0.3 eV on average, and was up to about 1 eV too narrow in ionic ones.", "The remaining notes are on the crystal's structure and ground state.", "Without spin–orbit coupling, a narrow gap in r²SCAN+rVV10 of a compound of Sb, Te, Hg or Tl can be too wide as well as too narrow."], "caution": "Some of these results are doubtful; see the notes after them.", "values": {"refractive_index_at_long_wavelengths": 2.58, "electronic_permittivity": 6.63, "refractive_index_at_589_nm": 3.19, "refractive_index_at_589_nm_by_polarisation": {"across c": 3.43, "along c": 2.69}, "birefringence_at_long_wavelengths": 0.369, "birefringence_at_589_nm": 0.747, "abbe_number": null, "onset_of_direct_absorption_at_1_per_μm_eV": 1.71, "onset_above_band_gap_eV": 0.31, "onset_of_direct_absorption_at_10_per_μm_eV": 1.98, "direct_absorption_at_589_nm_per_μm": 18, "efficiency_of_an_ideal_solar_cell_0.5_μm_thick_by_direct_absorption_percent": 22.9}, "structure": {"cell": {"a": 10.93, "c": 11.45}, "sites": [["Cs", "12k", 0.2098, 0.4196, 0.5406], ["K", "6h", 0.1191, 0.2382, 0.25], ["Ga", "2c", "1/3", "2/3", 0.25], ["Sb", "2a", 0, 0, 0], ["Sb", "6h", 0.4731, 0.9462, 0.25]], "relaxed_in": "r²SCAN+rVV10", "starting_structure": "a measured one from the Crystallography Open Database"}, "ground_state": {"method": "r²SCAN+rVV10", "program": "dft", "energy_above_hull_meV_per_atom": 0, "magnetic_order": "none"}, "notes_on_the_results": {"notes": ["Every transition is moved up by 0.36 eV, which makes the least direct gap 1.40 eV, as in HSE06. That is also its band gap.", "The transition across r²SCAN+rVV10's least direct gap, at Γ, is forbidden or nearly so: its Kane energy 2|p|²/m is under 0.01 eV. The first transition at that point whose mean Kane energy is 1 eV or more lies 0.31 eV higher.", "Direct absorption that is under 1 per μm, but can still matter in a thick piece, begins at the least direct gap of 1.40 eV.", "Some polarisation reaches 1 per μm at 1.70 eV, and at 1.98 eV all of them do, a spread of 0.28 eV. By axis, it is first reached at 1.70 eV across c and 1.98 eV along c.", "Up to 8 eV, the mean ε₂, smoothed by 0.1 eV, has peaks of 5.5 at 2.4 eV and 11 at 3.5 eV.", "Light of 589 nm lies above the direct gap, so the index there is the real part of a complex one, which we haven't tested and which can change fast with the wavelength. The mean index doesn't rise from 656 nm to 486, where it is 3.21 and 2.76, so it has no Abbe number.", "Sunlight (AM1.5G) offers 32.9 mA/cm² above the band gap of 1.40 eV, of which a film 500 nm thick on a mirror, with no reflection at its front, absorbs 22.7. With only the radiative loss of a perfect absorber with that gap, a film's efficiency would be 22.9%.", "Spin–orbit coupling, which is left out, narrows the least direct gap by 0.06 eV, and may move the onsets by as much."]}, "run_times": {"this_property": ["HSE06 single point with band energies (28 atoms, 2×2×2 k-mesh, bands at 2 k-points): 33 s on 32 vCPUs (AMD EPYC).", "r²SCAN+rVV10 single point with independent-particle optics (28 atoms, 3×3×3 k-mesh, 349 bands, k·p interpolation between the k-points): 49 s on 16 vCPUs (AMD EPYC).", "r²SCAN+rVV10 single point with independent-particle optics (28 atoms, 3×3×3 k-mesh, 1 k-point for the optics, 50 empty bands): 40 s on 16 vCPUs (AMD EPYC).", "Together these used 41 vCPU-minutes."]}}